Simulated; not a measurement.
{"formula": "CuNiF4", "space_group": "P2_1/c", "property": "lattice thermal conductivity", "of": {"temperature_K": 600}, "method": {"name": "the phonons' Boltzmann equation with three-phonon, four-phonon and isotope scattering but none by spins, and wave-like tunnelling between branches, on forces from r²SCAN+U", "program": "The DFT code, phono3py 4.13 and FourPhonon 1.3, with our own scripts for the force constants", "known_error": "In our test of r²SCAN near 300 K on 7 crystals with such strongly damped phonons, it was typically a factor of 1.4 from the measured value, and mostly too low. None of those was a metal or a magnet, or held hydrogen."}, "notes": ["The crystal is taken as perfectly ordered, and any mixing of its elements on one kind of site, as in a solid solution, would usually lower the conductivity, and greatly if their masses differ widely.", "The conductivity is a mean over directions, for the perfect lattice as it is at 0 K, whether or not that survives to this temperature.", "The force constants were fitted to the forces in 118 randomly displaced supercells, with Born charges found by perturbation theory with PBEsol+U, on the crystal as relaxed in that, with a U of 7 eV on Cu and 6.2 eV on Ni.", "The forces are those of the antiferromagnetic state that was calculated, at 0 K. Heat that the spins carry is left out, and so is their scattering of phonons. That scattering would lower the lattice's part, above all where the spins are disordered. In our test at 300 K, MnF₂, MnO and MnTe, and NiO and Fe₂O₃ with a U, came out at 0.7 to 1.4 times their measured conductivities, but Cr₂O₃ at 3.4 times.", "The strongest bonds set the cubic forces' share, which says little of a loosely held atom.", "The carriers' medians are weighted by the heat that each mode carries, and that of the free path needn't be the product of the other two. These medians follow whichever modes still carry the heat, so more scattering can raise them.", "Branches are counted from the lowest at each wavevector.", "The phonons' mesh has 729 wavevectors, and a listed mode's share of the heat is that of all its equivalent wavevectors together. The modes nearest Γ also stand for the longer waves that the mesh misses, so their shares, and those of the lowest frequencies, depend on the mesh. The four-phonon rates are sampled at random, so the lifetime and share of a mode that is scattered mostly that way can be far off.", "Tunnelling between branches is in the conductivity, and is left out of the shares of the heat and of the medians.", "An element's sites are numbered in the order in which the structure lists them.", "The heat capacity and the diffusivity too are the vibrations' alone.", "Wavevectors q are in the reciprocal axes of the conventional cell.", "The remaining notes are on the crystal's structure and ground state.", "r²SCAN+U can choose the wrong magnetic order, or give one to a crystal that really has none."], "caution": "Some of these results are doubtful; see the notes after them.", "values": {"conductivity_W_per_m_K": 3.2, "conductivity_by_axis_W_per_m_K": {"a": 3.8, "b": 2.9, "c": 2.7}, "principal_conductivities_W_per_m_K": [2.7, 2.9, 3.9], "isotopically_pure_conductivity_W_per_m_K": 3.2, "conductivity_in_100_nm_grains_W_per_m_K": 2.9, "conductivity_by_axis_within_one_100_nm_grain_W_per_m_K": {"a": 3.5, "b": 2.6, "c": 2.4}, "frequency_below_which_heat_is_carried_in_100_nm_grains_cm-1": {"50%": 87, "90%": 219}, "percent_of_heat_by_the_lowest_three_branches_in_100_nm_grains": 60, "lattice_thermal_diffusivity_mm2_per_s": 0.9, "isochoric_heat_capacity_MJ_per_m3_K": 3.54, "heat_carriers": {"median_free_path_nm": 6.6, "median_speed_km_per_s": 2.7, "median_lifetime_ps": 2.1, "percent_of_heat_capacity_that_carries_half_the_heat": 1.9}, "frequency_below_which_heat_is_carried_cm-1": {"50%": 79, "90%": 209}, "percent_of_heat_by_frequency_cm-1": {"0 to 50": 28, "50 to 100": 36, "100 to 150": 16, "150 to 200": 9, "200 to 250": 5, "250 to 300": 3, "over 300": 4}, "percent_of_heat_by_branch": {"1": 31, "2": 22, "3": 12, "4": 6, "5": 3, "6": 3, "7 to 36": 24}, "modes_that_carry_the_most_heat": [{"branch": 1, "at": "q = (0, 0, 1/9)", "equivalent_wavevectors": 2, "frequency_cm-1": 19, "speed_km_per_s": 2.6, "lifetime_ps": 44, "percent_of_heat": 1.7}, {"branch": 1, "at": "q = (0, 1/9, 1/9)", "equivalent_wavevectors": 4, "frequency_cm-1": 26, "speed_km_per_s": 2.8, "lifetime_ps": 18, "percent_of_heat": 1.6}, {"branch": 1, "at": "q = (1/9, 0, 0)", "equivalent_wavevectors": 2, "frequency_cm-1": 20, "speed_km_per_s": 2.9, "lifetime_ps": 33, "percent_of_heat": 1.6}, {"branch": 3, "at": "q = (1/9, 0, 0)", "equivalent_wavevectors": 2, "frequency_cm-1": 46, "speed_km_per_s": 6.2, "lifetime_ps": 6.6, "percent_of_heat": 1.5}, {"branch": 3, "at": "q = (1/9, 0, −1/9)", "equivalent_wavevectors": 2, "frequency_cm-1": 44, "speed_km_per_s": 5.4, "lifetime_ps": 8.1, "percent_of_heat": 1.4}, {"branch": 3, "at": "q = (0, 0, 1/9)", "equivalent_wavevectors": 2, "frequency_cm-1": 39, "speed_km_per_s": 5.7, "lifetime_ps": 7.4, "percent_of_heat": 1.3}, {"branch": 3, "at": "q = (0, 1/9, 0)", "equivalent_wavevectors": 2, "frequency_cm-1": 42, "speed_km_per_s": 5.1, "lifetime_ps": 7.1, "percent_of_heat": 1.3}, {"branch": 1, "at": "q = (1/9, 1/9, 0)", "equivalent_wavevectors": 4, "frequency_cm-1": 26, "speed_km_per_s": 2.8, "lifetime_ps": 15, "percent_of_heat": 1.3}], "heat_capacity_weighted_anharmonic_linewidth_percent_of_frequency": 5.7, "cubic_forces_at_classical_thermal_displacements_percent_of_harmonic": 28, "four_phonon_percent_of_heat_carrying_phonons_scattering": 17, "tunnelling_percent_of_conductivity": 22}, "structure": {"cell": {"a": 5.467, "b": 4.605, "c": 5.699, "beta": 110.53}, "sites": [["Cu", "2a", 0, 0, 0], ["Ni", "2d", 0.5, 0, 0.5], ["F", "4e", 0.1611, 0.2068, 0.3795], ["F", "4e", 0.3448, 0.696, 0.6621]], "relaxed_in": "r²SCAN+U (U = 2.4 eV on Ni)", "starting_structure": "a guess, made by putting other elements into another crystal's structure, and relaxing or resizing it with learned potentials"}, "ground_state": {"method": "r²SCAN+U", "program": "dft", "energy_above_hull_meV_per_atom": 6, "magnetic_order": "antiferromagnetic"}, "notes_on_the_results": {"notes": ["The direction of the lowest principal value lies 3° from c.", "The conductivity would be 18% higher without four-phonon scattering, and unchanged in the relaxation-time approximation.", "Our own correction for the longest sound waves, which phono3py's mesh samples poorly, gives 8% of the conductivity.", "The grains' walls are taken to scatter every phonon. The conductivity in grains includes 0.69 W/(m K) of tunnelling, which was calculated again with the walls' scattering added to the modes' widths. The values by axis within one grain include tunnelling.", "Tunnelling isn't calculated again for the mean values without four-phonon scattering and with one isotope of each element, but is held at 0.69 W/(m K).", "By the fitted force constants, the lowest optical mode at Γ is 64 cm⁻¹, with 100% of its kinetic energy on F (57% on F1 and 43% on F2); and the lowest mode of the waves that double the cell, at q = (0, 0, 1/2), is 75 cm⁻¹, moving the atoms mostly along a, with 37% of its kinetic energy on Cu, 36% on F (19% on F1 and 17% on F2) and 26% on Ni. A mode can be low because its atoms are heavy, so these shares needn't show which atom is held most loosely.", "At 600 K its phonons are strongly damped. Heat then also shifts their frequencies, which is left out, and can change the value by a third or more.", "A separate calculation of its harmonic spectrum, by frozen waves, found no imaginary mode at its own wavevectors.", "The remaining notes are on the crystal's structure and ground state.", "The crystal has moments on Cu, which has no U, and in our tests on such compounds the gap in r²SCAN+U was typically a third of HSE06's."]}, "run_times": {"this_property": ["Drawing of randomly displaced supercells: 2 s on 4 vCPUs (AMD EPYC).", "r²SCAN+U single point, 122 runs (spin-polarised): from 16 s (36 atoms, 16 k-points) to 2.2 min (60 atoms, 36 k-points) on 16 vCPUs, summing to 68 min.", "PBEsol+U single point, 4 runs (12 atoms, spin-polarised): from 9 s (36 k-points, light settings) to 18 s (72 k-points) on 4 vCPUs (AMD EPYC), summing to 51 s.", "PBEsol+U single point (12 atoms, 294 k-points, spin-polarised): 18 s on 16 vCPUs (AMD EPYC).", "PBEsol+U search for the lowest filling of the orbitals, 2 runs (12 atoms, 24 k-points, spin-polarised, light settings): 11 s each on 4 vCPUs (AMD EPYC).", "PBEsol+U relaxation (12 atoms, 72 k-points, spin-polarised, 5 steps): 11 s on 16 vCPUs (AMD EPYC).", "PBEsol+U single point with band energies, 2 runs (12 atoms, 294 k-points, spin-polarised): 16 s (bands at 82 k-points) and 26 s (bands at 236 k-points) on 16 vCPUs (AMD EPYC).", "PBEsol+U DFPT permittivity and Born charges with their ground state (12 atoms, 72 k-points, further k-points of its own for the field's response, spin-polarised): 25 s on 16 vCPUs (AMD EPYC).", "phono3py and FourPhonon, phonon Boltzmann transport with three-phonon scattering and randomly sampled four-phonon processes, after a fit of force constants to given forces (12 atoms, 729 three-phonon q-points): 7.8 min on 16 vCPUs (Intel Xeon).", "Together these used 21 vCPU-hours."]}}